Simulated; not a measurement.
{"formula": "AcGaHfO5", "space_group": "C2/c", "property": "electric field gradients and quadrupole couplings", "method": {"name": "r²SCAN", "program": "dft", "known_error": "In our tests on 74 crystals, 83 quadrupole couplings of various elements lay typically 10% from the measured ones, and within 25% four times in five, though small ones can be far off."}, "notes": ["The gradients are for atoms at rest. Vzz is the tensor's principal value of largest size. A coupling is the size of eQVzz/h, for the isotope's tabulated quadrupole moment Q (Stone, IAEA, INDC(NDS)-0833, 2021). A site's number counts its element's sites in the structure's order.", "Spin–orbit coupling is left out, which can move the gradients at and beside Hf. In our tests it moved some heavy elements' by next to nothing, and Bi's in Bi₂Se₃ by over half.", "We haven't compared a gradient at Ac with measurement, so the known error doesn't cover it.", "The remaining notes are on the crystal's structure and ground state.", "The gap in r²SCAN is typically 20 to 30% too narrow, by our tests."], "structure": {"cell": {"a": 6.937, "b": 9.499, "c": 7.511, "beta": 111.66}, "sites": [["Ga", "4e", 0, 0.3168, 0.25], ["Ac", "4e", 0, 0.6663, 0.25], ["Hf", "4a", 0, 0, 0], ["O", "4e", 0, 0.9234, 0.25], ["O", "8f", 0.104, 0.2047, 0.1052], ["O", "8f", 0.1866, 0.4392, 0.4212]], "relaxed_in": "r²SCAN", "starting_structure": "a calculated one from the Alexandria database"}, "values": {"sites": {"Ga": {"Vzz_1e21_V_per_m2": 3.02, "asymmetry": 0.22, "Vzz_axis": "at 62° to its shortest bond (to O)", "isotope": "69Ga", "quadrupole_coupling_size_MHz": 12.5, "highest_NQR_line_MHz": 6.3}, "Ac": {"Vzz_1e21_V_per_m2": 60.2, "asymmetry": 0.23}, "Hf": {"Vzz_1e21_V_per_m2": -28.9, "asymmetry": 0.26, "isotope": "177Hf", "quadrupole_coupling_size_MHz": 2352, "highest_NQR_line_MHz": 500}, "O1": {"Vzz_1e21_V_per_m2": -0.88, "asymmetry": 0.72, "isotope": "17O", "quadrupole_coupling_size_MHz": 0.545, "highest_NQR_line_MHz": 0.151}, "O2": {"Vzz_1e21_V_per_m2": 5.36, "asymmetry": 0.12, "isotope": "17O", "quadrupole_coupling_size_MHz": 3.32, "highest_NQR_line_MHz": 0.992}, "O3": {"Vzz_1e21_V_per_m2": 5.43, "asymmetry": 0.11, "isotope": "17O", "quadrupole_coupling_size_MHz": 3.36, "highest_NQR_line_MHz": 1.0}}}, "ground_state": {"method": "r²SCAN", "program": "dft", "energy_above_hull_meV_per_atom": 14, "magnetic_order": "none"}, "notes_on_the_results": {"notes": ["By Löwdin's projections, Ga's p orbital along the axis of Vzz holds 0.42 electrons, and the two across it 0.44 each on average. These counts move charge from anions to cations, so they compare only between sites with like neighbours, and to about 0.03 electron. In our tests an imbalance of under 0.2 electron followed the gradient poorly."]}, "run_times": {"this_property": ["r²SCAN single point with electric field gradients (16 atoms, 180 k-points): 15 s on 16 vCPUs (Intel Xeon).", "r²SCAN single point (16 atoms, 180 k-points): 25 s on 16 vCPUs (Intel Xeon).", "Together these used 11 vCPU-minutes."]}}